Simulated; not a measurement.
{"formula": "In2CrZr2Se6", "space_group": "C2/m", "property": "magnetic ordering temperature, exchange couplings and magnons", "method": {"name": "r²SCAN+rVV10 fit to collinear orders' energies, with a classical Monte Carlo", "program": "The DFT code and UppASD 6.0.2", "known_error": "On insulators in our tests, it came within a quarter of the measured ordering temperature for 8 of 17, and was mostly too high."}, "notes": ["These values belong to the calculated collinear order, which may well not be the real one, and another order would have others.", "The couplings are from the energies of collinear orders, with the relaxed crystal held. 10 runs were made, in cells of up to 22 atoms. The k-meshes have 75 to 90 points.", "The Curie–Weiss temperature is much rougher than an ordering temperature, and can have the wrong sign where couplings compete.", "With the same couplings, quantum spins S would have mean-field and Curie–Weiss temperatures (S + 1)/S times as large as these classical ones.", "For Cr, Mn, Fe and Ni, r²SCAN's couplings are about 1.2 to 2.2 times too strong (judging by Alaei et al., arXiv:2504.15764). Classical spins order too low, which partly hides that in the temperature.", "The remaining notes are on the crystal's structure and ground state.", "r²SCAN+rVV10 can choose the wrong magnetic order, or give one to a crystal that really has none."], "caution": "Some of these results are doubtful; see the notes after them.", "values": {"neel_temperature_K": null}, "structure": {"cell": {"a": 6.58, "b": 11.399, "c": 7.898, "beta": 106.07}, "sites": [["In", "4g", 0, 0.1672, 0], ["Cr", "2c", 0, 0, 0.5], ["Zr", "4h", 0, 0.3285, 0.5], ["Se", "4i", 0.2574, 0, 0.305], ["Se", "8j", 0.2413, 0.1648, 0.709]], "relaxed_in": "r²SCAN+rVV10", "starting_structure": "a calculated one from the Alexandria database"}, "ground_state": {"method": "r²SCAN+rVV10", "program": "dft", "energy_above_hull_meV_per_atom": 59, "magnetic_order": "antiferromagnetic", "kind_of_order_is_decided_in_this_method": false}, "notes_on_the_results": {"notes": ["The fit is too poor for any of the figures below to be given as a value. Such a misfit comes from couplings of more than two spins, from orbitals that are filled differently in different orders, or from longer couplings than could be fitted.", "They are fitted to E = −Σ J e·e over pairs of unit vectors, so a positive J favours parallel spins. There are 4 couplings, out to 8.8 Å, which take in those of longer bonds. Of the couplings, 3 are too small to tell from none, and taken as none. The fit misses the energies by 3.6 meV per spin, where those energies span 9.2 meV per spin. The spins are Cr 3.9 μB, by the orders' net moments. In this method it is a metal, whose couplings can reach much further than these cells show, so the fit is rougher than an insulator's.", "The chief couplings in meV, each with the first atom's number of such neighbours: Cr–Cr +2.12 (2 at 6.58 Å).", "All of one atom's couplings add up to: Cr +4.25 meV.", "In the model this order is stable against every small turn, so no spiral, canting or other order lies lower.", "In a classical Monte Carlo (UppASD) it orders at 0.34 K, against 16 K in mean field. Its couplings of over a twentieth of the strongest join the spins only into chains. The Monte Carlo's figure then rests on what little holds the order together, and on the shape of the sample that was simulated, so it isn't given as a value. Whether and where the real crystal orders would also depend on quantum fluctuations and on the anisotropy, which is left out. The Curie–Weiss temperature is +16 K.", "Magnons, by UppASD's linear spin-wave theory without anisotropy: their band is 4.3 meV wide, and a softer mode lies below the long waves, so no speed is given for them. The higher magnons would be broadened by the electrons' spin flips.", "The remaining notes are on the crystal's structure and ground state.", "The magnetic order is undecided, since the lowest states are too close to rank with confidence.", "Calculated moments can open a gap as narrow as this crystal's in one that is really a metal, as r²SCAN's do in TaSe₂, though a real gap may also be wider."]}, "run_times": {"this_property": ["r²SCAN+rVV10 single point, 10 runs (22 atoms, spin-polarised): from 21 s (80 k-points) to 56 s (90 k-points) on 16 vCPUs, summing to 6.0 min.", "UppASD, classical Heisenberg Monte Carlo temperature scan with the model's ground state and spin waves (2 spins and 2 couplings per cell, supercells of some thousands of spins): 30 s on 16 vCPUs (Intel Xeon).", "Together these used 1.7 vCPU-hours."]}}